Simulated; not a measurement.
{"formula": "MnWO4", "space_group": "P2/c", "property": "a structure, formation energy and energy above competing phases from up to four learned potentials", "method": {"name": "a look by learned potentials, starting from the crystal as relaxed in r²SCAN+U (U = 1.7 eV on Mn and 3 eV on W)", "program": "UPET 0.3.1; MACE 0.3.16; ASE 3.30", "run_in": "the learned potential PET-OMATPES", "as_run": ["Learned potentials relaxed the crystal again, with its symmetry kept, so the structure and all values here come from their relaxations and not from DFT's. They give no moments and no gap. This is PET-OMATPES's structure."], "in_general": "Up to four learned potentials, and not DFT, relax the crystal, its elements and its likeliest competing phases: PET-MAD 1.6 and PET-OMATPES, which learned r²SCAN, and PET-OMat and MACE-MPA-0, which learned PBE. The first that suits it gives the values. None has dispersion or tells magnetic orders apart. For nine in ten dense, nonmagnetic crystals, volume was within 1% of r²SCAN's, and energy above competing phases within 25 meV per atom. ASE relaxes each structure, and our own scripts compare their energies. A gas is taken as a solid, with a fixed correction to r²SCAN's gas in the potentials that learned that functional."}, "notes": ["potential | learned from | space group | volume (Å³ per atom) | formation energy (eV per atom) | height above the lowest mixture (meV per atom)", "PET-OMATPES learned plain r²SCAN, with no Hubbard U and no fitted references, so its energies aren't on the scale of a ground state in r²SCAN+U.", "Fixed settings of the potentials' relaxations of a crystal and its competing phases, unless a run says otherwise: BFGS moves the atoms and the cell together, in steps of up to 0.15 Å, until the forces are under 0.003 eV/Å or ten energies in a row lie within 0.04 meV per atom. It stops after 300 steps, or fewer in a cell of over 20 atoms, and has then settled only if its energy moved by under 2 meV per atom in the last fifth of those steps."], "structure": {"cell": {"a": 4.824, "b": 5.771, "c": 5, "beta": 91.1}, "sites": [["Mn", "2e", 0, 0.1816, 0.25], ["W", "2f", 0.5, 0.6799, 0.25], ["O", "4g", 0.2483, 0.1263, 0.6048], ["O", "4g", 0.2898, 0.3969, 0.0578]], "relaxed_in": "r²SCAN+U (U = 1.7 eV on Mn and 3 eV on W)", "starting_structure": "a measured one from the Crystallography Open Database"}, "values": {"volume_in_a_learned_potential_at_its_own_relaxed_structure_in_Å³_per_atom": 11.45, "formation_energy_in_a_learned_potential_at_its_own_relaxed_structures_in_eV_per_atom": -2.283, "energy_above_competing_phases_in_a_learned_potential_at_its_own_relaxed_structures_in_meV_per_atom": -92}, "notes_on_the_results": {"notes": ["Learned potentials relaxed the crystal again, with its symmetry kept, so the structure and all values here come from their relaxations and not from DFT's. They give no moments and no gap. This is PET-OMATPES's structure.", "Relaxed MnWO₄: space group P2/c, 12 atoms in the primitive cell, 11.45 Å³ per atom, 7.32 g/cm³", "{\"group\": \"P2/c\", \"cell\": {\"a\": 4.782, \"b\": 5.752, \"c\": 4.995, \"beta\": 91.04}, \"sites\": [[\"Mn\", \"2e\", 0, 0.1766, 0.25], [\"W\", \"2f\", 0.5, 0.6782, 0.25], [\"O\", \"4g\", 0.2454, 0.1251, 0.6031], [\"O\", \"4g\", 0.2868, 0.3946, 0.0611]]}", "Neighbours: Mn has 6 O (2 at 2.10, 2 at 2.12 and 2 at 2.23 Å) [MnO₆ octahedron, angles 78 to 106°]. W has 6 O (2 at 1.81, 2 at 1.92 and 2 at 2.13 Å) [WO₆ octahedron, uneven bonds, angles 74 to 103°]. O1 has 1 W at 1.81 Å and 2 Mn at 2.12 and 2.23 Å. O2 has 2 W at 1.92 and 2.13 Å and 1 Mn at 2.10 Å. The shortest Mn–Mn distance is 3.22 Å, W–W 3.23 Å and Mn–W 3.53 Å.", "PET-OMATPES | r²SCAN | P2/c | 11.45 | −2.283 | −92", "PET-OMat | PBE | P2/c | 12.20 | not given | not given", "MACE-MPA-0 | PBE | P2/c | 12.36 | not given | not given", "Each potential's energies are on its own scale. It relaxed the elements too, and the listed phases that were likeliest to compete: 16 compounds of other formulas. In PET-OMATPES the energy above these competing phases is −92 meV per atom, which is the height above the mixture.", "PET-MAD is left out, since it learned from calculations without spin. PET-OMat and MACE-MPA-0 learned the oxides and fluorides of Mn and W with a Hubbard U and the metal without, so those energies can't be compared. Given the above, the following numbers count as no result, and can be far off. PET-MAD gave a volume of 10.11 Å³ per atom, a formation energy of −1.942 eV per atom and a height of 49 meV per atom above the lowest mixture. PET-OMat gave a formation energy of −0.745 eV per atom and a height of −42 meV per atom above the lowest mixture. MACE-MPA-0 gave a formation energy of −0.661 eV per atom and a height of −33 meV per atom above the lowest mixture.", "In PET-OMATPES, the lowest mixture is 55% W₁₇O₄₇ (from the Materials Project, space group P2/m), 24% Mn₃O₄ (space group I4_1/amd) and 21% Mn₃WO₆ (from the Materials Project, space group R-3), by atoms. In PET-OMat, it is 59% WO₃ (from the Materials Project, space group Pm-3m, relaxed from P-42_1m), 39% Mn₃O₄ (space group I4_1/amd) and 1.8% elemental W (space group Im-3m), by atoms. In MACE-MPA-0, it is 59% WO₃ (from the Materials Project, space group P-1), 39% Mn₃O₄ (space group I4_1/amd) and 1.8% elemental W (space group Im-3m), by atoms. In PET-MAD, it is 57% Mn₂WO₆ (structure by analogy, space group P4_2/mnm), 39% W₁₇O₄₇ (from the Materials Project, space group P2/m) and 4% elemental Mn (space group I-43m), by atoms.", "Relaxing the crystal took 22 steps in PET-OMATPES (from PET-OMat's result), 17 steps in PET-OMat and 18 steps in MACE-MPA-0."]}, "run_times": {"this_calculation": ["The learned potentials MACE-MPA-0, PET-MAD, PET-OMat and PET-OMATPES, relaxation in each, 21 runs: from 26 s (1 atom) to 2.1 min (116 atoms) on 4 vCPUs, summing to 20 min.", "The learned potentials MACE-MPA-0, PET-MAD, PET-OMat and PET-OMATPES, relaxation in each (196 atoms): 4.3 min on 16 vCPUs (AMD EPYC).", "Together these used 2.5 vCPU-hours."]}}